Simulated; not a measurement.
{"step": "Mo(CH2CHCH2)(Cp)* → Mo(Cp)* + CH2CHCH2*", "abbreviations": {"Cp": "cyclopentadienyl, C5H5"}, "face": "Mo(110)", "about": "Part of a network of reactions for the thermal atomic layer deposition of Mo on itself. The slab was cut from the crystal at rev-vdW-DF2's lattice (a = 3.149 Å), and is 6.7 Å thick, with its lowest 50% of atoms held. In rev-vdW-DF2's tests of this slab with Cl, CO and an adatom, a finer k-mesh than the energies' moved an energy of adsorption by up to 0.03 eV (1.5%), a wider cell (where the site was the same) by 0.02 eV (0.8%), and more held layers by 0.02 eV (0.9%), where the percentages are of those energies' mean size. ", "method": "Plane-wave PAW DFT in our DFT code. rev-vdW-DF2 made the structures and vibrations, from starts that learned potentials proposed, and r²SCAN+rVV10, optB88-vdW and RPBE are single points on those structures. optB88-vdW is close kin to rev-vdW-DF2, so their agreement shows little, and RPBE has no dispersion, so it binds large fragments too weakly. A star marks what is adsorbed. Each fragment is alone in its cell on a clean face, where a film that grows is crowded and rough. Energies are electronic, with no zero-point energy unless they say so. The slab is Mo64, with its lowest 32 atoms held, in a cell of 1.12 nm² by 25 Å, with a dipole correction. Its k-mesh is 2×2 shifted for structures and 3×3 for energies, which are extrapolated from a Gaussian smearing of 0.2 eV. Each energy had a search for lower electronic states. rev-vdW-DF2's also tested for a magnet, and the other methods have spin only where it found one. Wavenumbers are with the slab held still, so by the reduced mass the stretch of a bond to one of its atoms is too low, by up to about half where that atom is much the lighter. Reactants and products are each at their lowest found, and apart, from runs that aren't among those timed here. Atoms count as bonded within 1.22 times the sum of their covalent radii plus 0.1 Å, and hollows of different stacking aren't told apart.", "search": "The learned potential PET-MAD began 32 scans, and refined the lowest, which it also tried at 24 other places. Another learned potential climbed from 32 copies of the lowest tops. DFT tried 4 of the lowest paths, and a lower one may exist. Moves between sites and conformers are taken to be faster than the step. One calculator jumped between all these structures, which is the likely cause of any warning on its trajectory's energy.", "known_errors": ["Against 15 barriers of small molecules on Ru, Rh, Ir and NiAl, derived from measurements (three are those of functionals that match molecular beams, one of them RPBE), the mean absolute error was 0.41 eV (46% of the mean size) in rev-vdW-DF2, 0.50 (55%) in r²SCAN+rVV10, 0.35 (39%) in optB88-vdW and 0.16 (18%) in RPBE. On average rev-vdW-DF2 put the 7 from the gas 0.56 eV (77%) too low, the 5 splittings on the surface 0.29 eV (31%) too low and the 3 recombinations 0.28 eV (22%) too high. In rev-vdW-DF2, 29 differences between them of over 0.2 eV (0.87 on average) were 58% off, and 86% had the right sign. So rev-vdW-DF2 missed our pass mark (0.2 eV and 25%, with differences under 50% off and 85% right in sign). RPBE met it. Trends between faces are barely tested. No measured case had a halogen, a precursor or a large ligand, or was on Mo or a silicide.", "In all 26 whole reactions that were checked against tabulated enthalpies (of metal halides, carbonyls and RuO₄), all four methods put the way from the gaseous precursor to the film too far uphill, by a mean 1.6 to 1.9 eV a molecule (47% to 57% of the mean size). Their spread doesn't show this error, and how it's shared among the steps is unknown.", "A random 162 steps were searched again on PET-MAD alone, about three times as hard and from another seed. In rev-vdW-DF2 its top was over 0.1 eV lower (about 14% of a typical barrier) in 24, and that much higher in 11. Only 10 of the lower ones were converged saddles that lead to the products, and those were at most 0.5 eV lower.", "As a test of the program alone, VASP made r²SCAN+rVV10 single points on the same structures for 1099 steps of smaller fragments without spin. Its barriers differed from our DFT code's by a mean 0.004 eV (0.6% of their mean size), and by at most 0.03."], "outcome": "The top is a saddle that was converged on DFT's forces, with a negative curvature along its mode. DFT relaxations from its two sides gave the structures before and after it. Those could stop at 0.05 eV/Å, so either may be a shelf and no true minimum.", "top_above_the_reactants_eV": {"rev-vdW-DF2": 0.58, "r²SCAN+rVV10": 0.63, "optB88-vdW": 0.49, "RPBE": 0.45, "range": "0.18 eV, 33% of their mean size (0.14 eV without RPBE)"}, "reaction_energy_eV": {"rev-vdW-DF2": -0.26, "r²SCAN+rVV10": -0.24, "optB88-vdW": -0.18, "RPBE": 0.07, "range": "0.33 eV, 176% of their mean size (0.08 eV without RPBE)", "signs": "differ, but only by RPBE's"}, "rates": {"about": "By transition-state theory, at kT/h over the highest in free energy of the top and the two sides, with no tunnelling, diffusion or count of equivalent paths. Where two fragments meet, a constant is per site, and is to be multiplied by both coverages. The adsorbate's atoms vibrate harmonically on a rigid slab, with imaginary modes and those under 50 cm⁻¹ raised to that, which understates the entropy of what is loosely bound.", "°C": [200, 300, 400], "forward": {"rev-vdW-DF2_zero_point_change_to_the_top_eV": 0.0, "rev-vdW-DF2_prefactor_over_the_top_at_300_°C_per_s": "1.0e+13", "log10_rate_constant_per_s": {"rev-vdW-DF2": [6.8, 8.0, 8.7], "r²SCAN+rVV10": [6.3, 7.5, 8.4], "optB88-vdW": [7.7, 8.7, 9.3], "RPBE": [8.2, 9.1, 9.7], "range": [1.9, 1.6, 1.3], "range_without_RPBE": [1.4, 1.2, 0.9]}}, "backward": {"rev-vdW-DF2_zero_point_change_to_the_top_eV": 0.07, "rev-vdW-DF2_prefactor_over_the_top_at_300_°C_per_s": "2.8e+13", "log10_rate_constant_per_s": {"rev-vdW-DF2": [3.8, 5.5, 6.7], "r²SCAN+rVV10": [3.4, 5.2, 6.5], "optB88-vdW": [5.5, 6.9, 7.9], "RPBE": [8.6, 9.5, 10.1], "range": [5.2, 4.3, 3.6], "range_without_RPBE": [2.1, 1.7, 1.4]}}}, "in_rev-vdW-DF2": {"apart": {"Mo(CH2CHCH2)(Cp)*": "Mo to 4 Mo; C to 2 Mo; C to 1 Mo (×2); C to 3 Mo; H to 1 Mo", "Mo(Cp)*": "Mo to 4 Mo; C to 1 Mo; C to 2 Mo (×4)", "CH2CHCH2*": "C to 2 Mo; H to 1 Mo (×2); C to 1 Mo; C to 3 Mo"}, "along_the_path": {"before": {"eV_against_the_top_on_the_structures_mesh": -0.49, "parting_Mo1–C7_Å": 2.36, "bonded": "Mo to 4 Mo; C to 3 Mo; H to 1 Mo (×2); C to 2 Mo; C to 1 Mo (×2)"}, "top": {"eV_against_the_top_on_the_structures_mesh": 0.0, "parting_Mo1–C7_Å": 3.0, "bonded": "Mo to 4 Mo; C to 2 Mo (×3); H to 1 Mo; C to 1 Mo"}, "after": {"eV_against_the_top_on_the_structures_mesh": -0.34, "parting_Mo1–C7_Å": 3.78, "bonded": "Mo to 4 Mo; C to 2 Mo (×3); H to 1 Mo"}}, "at_the_top": {"bonds_to_the_slab_Å": {"Mo1–Mo(s)": [2.54, 2.6, 2.7, 3.06], "C2–Mo(s)": [2.24, 2.5], "C5–Mo(s)": [2.41, 2.62], "C7–Mo(s)": [2.24, 2.54], "H8–Mo(s)": [2.12], "C10–Mo(s)": [2.62]}, "own_bonds_Å": {"C2–C5": 1.47, "C5–C7": 1.47, "C7–H8": 1.14, "Mo1–C10": 2.3, "Mo1–C12": 2.37, "C10–C12": 1.44, "Mo1–C14": 2.38, "C12–C14": 1.42, "Mo1–C16": 2.37, "C14–C16": 1.43, "Mo1–C18": 2.33, "C10–C18": 1.44, "C16–C18": 1.42}, "bader_charge_e": -0.92, "bader_charges_e": {"Mo1": 0.46, "C2": -0.35, "C5": -0.19, "C7": -0.35, "C10": -0.23, "C12": -0.11, "C14": -0.13, "C16": -0.14, "C18": -0.12}, "work_function_eV": {"clean": 4.84, "with_it": 3.83}, "d_band_centre_of_the_bonded_atoms_when_clean_eV": -0.21, "largest_move_of_a_slab_atom_Å": 0.15, "wavenumbers_cm-1": "103i 58 71 93 118 130 145 159 189 280 286 307 328 398 444 463 558 565 597 615 747 756 792 798 807 811 853 858 926 927 948 961 994 1014 1024 1041 1086 1097 1118 1210 1307 1309 1325 1339 1384 1394 1394 2487 2630 2725 2813 2990 3034 3123 3133 3143 3147", "structure_Å": "Mo1 0.00 0.00 1.98; C2 -3.50 3.69 1.98; H3 -4.54 3.30 2.17; H4 -3.33 4.60 2.57; C5 -2.45 2.67 2.15; H6 -1.59 2.96 2.76; C7 -2.73 1.24 2.04; H8 -3.84 0.99 2.09; H9 -2.31 0.58 2.84; C10 1.83 -1.17 2.74; H11 2.67 -1.69 2.23; C12 0.68 -1.83 3.31; H13 0.38 -2.86 3.11; C14 0.04 -0.92 4.18; H15 -0.88 -1.10 4.73; C16 0.79 0.30 4.19; H17 0.54 1.20 4.76; C18 1.90 0.15 3.32; H19 2.69 0.87 3.13; Mo(s) -0.69 -1.45 0.01; Mo(s) -1.54 1.26 0.14; Mo(s) 2.05 -1.31 0.13; Mo(s) 1.22 1.28 0.07; Mo(s) -5.14 3.81 0.10; Mo(s) -2.44 3.78 0.01; Mo(s) -4.25 1.16 0.02"}}, "notes_on_the_results": {"doubts": ["Mo(Cp)* has a ring that lies on the slab, and holds its Mo by only one carbon, so it's well on the way to splitting."]}, "run_times": ["a search for a fragment's poses with the learned potential PET-MAD (83 atoms): 750 s on 16 vCPUs (AMD EPYC).", "a search for a step's saddles with the learned potential PET-MAD (83 atoms): 1,088 s on 16 vCPUs (AMD EPYC).", "rev-vdW-DF2 search for a saddle and its ends in our DFT code, with the learned potential PET-MAD choosing the steps, 2 runs (83 atoms): 576 to 1,614 s each on 16 vCPUs (AMD EPYC).", "rev-vdW-DF2 relaxation of a slab in our DFT code (64 atoms): 29 s on 16 vCPUs (AMD EPYC).", "rev-vdW-DF2 single point on a slab in our DFT code, with a search for lower electronic states, 3 runs (64 to 83 atoms): 20 to 530 s each on 16 vCPUs (AMD EPYC).", "r²SCAN+rVV10 single point on a slab in our DFT code, with a search for lower electronic states, 2 runs (64 to 83 atoms): 166 to 238 s each on 16 vCPUs (AMD EPYC).", "optB88-vdW single point on a slab in our DFT code, with a search for lower electronic states, 2 runs (64 to 83 atoms): 41 to 59 s each on 16 vCPUs (AMD EPYC).", "RPBE single point on a slab in our DFT code, with a search for lower electronic states, 2 runs (64 to 83 atoms): 45 to 55 s each on 16 vCPUs (AMD EPYC).", "searches for saddles and their ends with a learned potential, and not DFT (83 atoms): 31 s on one shared H100.", "rev-vdW-DF2 force constants of an adsorbate by finite differences in our DFT code, 4 runs (83 atoms): 580 to 739 s each on 16 vCPUs (AMD EPYC)."]}